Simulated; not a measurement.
{"formula": "SrTiO3", "space_group": "Pm-3m", "property": "relaxed structure and ground state", "method": {"name": "AM05", "program": "VASP 6.6.1", "in_general": "The crystal is relaxed with density functional theory in VASP, a plane-wave PAW code, using AM05, a GGA functional, with spin. DFT starts from a learned potential's guess (PET-MAD or PET-OMat) where that lies near the starting structure, and from the starting structure too where the guess goes far. A few collinear magnetic orders are tried wherever a moment survives, and the relaxation keeps the starting symmetry unless such an order lowers it. All this is at 0 K, for perfectly ordered crystals, without zero-point energy, spin–orbit coupling, a Hubbard U or long-range dispersion forces. VASP gives the energies, forces and stresses, and our own optimiser moves the atoms and the cell, with the stress corrected for the finite cutoff."}, "structure": {"cell": {"a": 3.896}, "sites": [["Sr", "1a", 0, 0, 0], ["Ti", "1b", 0.5, 0.5, 0.5], ["O", "3c", 0, 0.5, 0.5]], "relaxed_in": "AM05", "starting_structure": "a measured one from the Crystallography Open Database", "before_relaxation": {"space_group": "Pm-3m", "cell": {"a": 3.905}, "sites": [["Sr", "1a", 0, 0, 0], ["Ti", "1b", 0.5, 0.5, 0.5], ["O", "3c", 0, 0.5, 0.5]]}}, "values": {"volume_Å3_per_atom": 11.83, "density_g_per_cm3": 5.15, "band_gap_eV": 1.83, "least_direct_gap_eV": 2.18, "magnetic_order": "none"}, "measured": ["Measured at an unlisted temperature: a = 3.905 Å (Longo et al., Physical Chemistry Chemical Physics, 2010; COD 7212245). The relaxed volume is 0.7% smaller."], "notes_on_the_results": {"notes": ["Relaxed SrTiO₃: space group Pm-3m, 5 atoms in the primitive cell, 11.83 Å³ per atom, 5.15 g/cm³", "Neighbours: Sr has 12 O at 2.76 Å [SrO₁₂ cuboctahedron]. Ti has 6 O at 1.95 Å [TiO₆ octahedron]. O has 2 Ti at 1.95 Å (180° apart) and 4 Sr at 2.76 Å. The shortest Sr–Ti distance is 3.37 Å, Sr–Sr 3.90 Å and Ti–Ti 3.90 Å.", "Elemental O couldn't be calculated in AM05, so there is no formation energy.", "Magnetism: no moments survive from a start with parallel spins.", "Band gap (AM05): 1.83 eV, indirect, from R to Γ. The least direct gap is 2.18 eV, at Γ."]}, "run_times": {"this_calculation": ["VASP, AM05 single point, 2 runs (5 atoms): 14 s (500 k-points) and 31 s (5×5×5 k-mesh, spin-polarised, light settings) on 16 vCPUs (AMD EPYC).", "The learned potential PET-OMat, finite-difference Hessian to precondition DFT's relaxation (5 atoms): 10 s on 4 vCPUs (Intel Xeon).", "VASP, AM05 relaxation (5 atoms, 5×5×5 k-mesh, 3 steps): 26 s on 16 vCPUs (Intel Xeon).", "VASP, AM05 single point with band energies (5 atoms, 128 k-points, bands at 49 k-points): 25 s on 16 vCPUs (AMD EPYC).", "Together these used 26 vCPU-minutes."]}}